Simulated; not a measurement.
{"formula": "Ba2IrO4", "space_group": "P2_1/c", "property": "effective masses", "method": {"name": "r²SCAN without spin–orbit coupling or phonons, as the bare bands' conductivity masses, averaged over each edge's carriers at 300 K", "program": "The DFT code and BoltzTraP2 26.3.1"}, "notes": ["A carrier's mass is the harmonic mean over directions.", "The distance to the next band is the least at one k-point, among the states within 0.1 eV of the edge.", "The masses are averaged over magnetic domains.", "Spin–orbit coupling on its heavy atoms can change the masses markedly.", "The moments are held in their order, which a real crystal may have lost at 300 K. Another order, even of nearly the same energy, can halve or double a heavy mass.", "Values are capped at 50 mₑ. A heavier mass is only rough, and the interpolation's noise can make it far too light.", "The remaining notes are on the crystal's structure and ground state.", "With spin–orbit coupling a gap in r²SCAN is usually too narrow, so it needn't be nearer the real one than the gap without.", "The magnetic orders were compared without spin–orbit coupling, which is strong on Ir, and can change which is lowest.", "r²SCAN can choose the wrong magnetic order, or give one to a crystal that really has none."], "caution": "Some of these results are doubtful; see the notes after them.", "values": {"electron_mass_mₑ": 47, "electron_masses_by_direction_mₑ": {"along b": 41, "normal to the ab plane": 44, "along a": "over 50"}, "electron_density_of_states_mass_mₑ": 15, "effective_density_of_conduction_states_at_300_K_per_cm3": 1.4e+21, "distance_to_the_next_conduction_band_of_its_spin_eV": 0.0, "hole_mass_mₑ": "over 50", "hole_masses_by_direction_mₑ": {"at 12° from a": 39, "at 12° from the normal to the ab plane": "over 50", "along b": "over 50"}, "hole_density_of_states_mass_mₑ": 18, "effective_density_of_valence_states_at_300_K_per_cm3": 1.9e+21, "distance_to_the_next_valence_band_of_its_spin_eV": 0.0}, "structure": {"cell": {"a": 6.576, "b": 7.483, "c": 11.826, "beta": 118.47}, "sites": [["Ba", "4e", 0.0013, 0.0411, 0.2798], ["Ba", "4e", 0.3529, 0.6757, 0.5816], ["Ir", "4e", 0.3328, 0.1953, 0.5868], ["O", "4e", 0.0631, 0.2424, 0.0981], ["O", "4e", 0.2485, 0.1524, 0.938], ["O", "4e", 0.3493, 0.6931, 0.8716], ["O", "4e", 0.3775, 0.5026, 0.1951]], "relaxed_in": "r²SCAN", "starting_structure": "a guess, made by putting other elements into another crystal's structure, and relaxing or resizing it with learned potentials"}, "ground_state": {"method": "r²SCAN", "program": "dft", "energy_above_hull_meV_per_atom": 67, "magnetic_order": "antiferromagnetic"}, "notes_on_the_results": {"notes": ["Electrons: 41.4 mₑ along b, 44.1 normal to the ab plane and 61 along a, with a harmonic mean of 47.3. Their density-of-states mass, with all bands and valleys, is 14.8 mₑ. At the edge's own wavevector, the next band of its spin lies 0.10 eV higher. Among the states within 0.1 eV of the edge, that vertical distance falls to zero.", "Holes: 39.1 mₑ at 12° from a, 65 at 12° from the normal to the ab plane and 84 along b, with a harmonic mean of 57. Their density-of-states mass, with all bands and valleys, is 17.7 mₑ. At the edge's own wavevector, the next band of its spin lies 0.02 eV lower. Among the states within 0.1 eV of the edge, that vertical distance falls to zero.", "The gap of these bands, 1.05 eV, is well under HSE06's, 2.31, so their edges may be other states than the real ones, or have other shapes.", "The magnetic cell is twice as large as the crystal's primitive cell. That folds the bands, so the next band can be the same one, brought from another wavevector.", "The remaining notes are on the crystal's structure and ground state.", "Another structure of this formula, one built by analogy with a form of Sr₂IrO₄, in space group I4_1/acd, lies 55 meV per atom below the crystal.", "Another structure of this formula, one from the Materials Project in space group I4/mmm, lies 53 meV per atom below the crystal.", "The ground state's band edges weren't searched for again with spin–orbit coupling, so its gap with that may be too wide.", "Without a U, the gap in r²SCAN of a compound with moments on an open d shell can be several times too narrow."], "on_the_method": {"known_error": "We have no test on magnets or on bands as narrow as its electrons' and holes', whose masses depend strongly on the functional, and whose real carriers often hop as small polarons."}}, "run_times": {"this_property": ["r²SCAN single point with band energies, 7 runs (56 atoms, 45 k-points, spin-polarised): from 60 s (bands at 2 k-points) to 6.5 min (bands at 160 k-points) on 16 vCPUs (AMD EPYC), summing to 30 min.", "BoltzTraP2, band interpolation and Boltzmann transport (56 atoms, 38 bands, 162 irreducible k-points): 6 s on 4 vCPUs (AMD EPYC).", "Together these used 7.9 vCPU-hours."]}}